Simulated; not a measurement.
{"formula": "TlNi2IrO6", "space_group": "R3", "property": "magnetic ground state among collinear orders", "method": {"name": "r²SCAN+U (U = 2.4 eV on Ni)", "program": "The DFT code, and the DFT code for spin–orbit coupling, in r²SCAN's locally collinear form", "known_error": "On oxides and halides with a U in our tests, it told rightly whether a magnet has a net moment or is an antiferromagnet in 158 of 184, missed measured ordered moments by 0.3 μB on average, and gave an order to 10 of 11 that really have none. Its competing phases and elements may have used any of our builds. Put on one zero, their energies agreed within 0.13 meV per atom in nine of ten, but about one magnetic run in fifty ended in another state."}, "notes": ["The moments are spins alone, and a site's is that within a sphere whose radius is about 0.4 of its atom's shortest bond. That holds only a third to three quarters of a 4d or 5d ion's spin.", "A label such as Ni1 counts that element's sites, in the structure's order.", "The values with spin–orbit coupling rest on a further run, with no atom moved and the spins started along c. All the others leave it out.", "The polarisation is averaged over about 0.1 eV.", "The magnetic orders were compared without spin–orbit coupling, which is strong on Ir, and can change which is lowest."], "caution": "Some of these results are doubtful; see the notes after them.", "values": {"magnetic_order": "ferrimagnetic", "kind_of_order_is_decided_in_this_method": true, "net_moment_μB_per_formula_unit": 2.0, "magnetisation_T": 0.21, "site_moments_μB": {"Ni1": 1.64, "Ni2": 1.63, "Ir": -0.76, "O1": -0.1}, "spin_polarisation_at_fermi_level_percent": 100, "whole_band_gap_of_the_insulating_spin_eV": 1.19, "with_spin_orbit": {"sizes_of_spin_moments_μB": {"Ni": 1.64, "Ir": 0.69}, "net_spin_moment_μB_per_formula_unit": 2.17}, "without_it_on_the_same_k_points": {"sizes_of_spin_moments_μB": {"Ni": 1.64, "Ir": 0.77}, "net_spin_moment_μB_per_formula_unit": 2.0}, "list_of_orders": [{"order": "the ground state's order (spins opposed in all of the Ir–Ni2 pairs at 2.86 Å, all of the Ir–Ni1 pairs at 3.06 Å, all of the Ir–Ni2 pairs at 3.56 Å and none of the Ni1–Ni2 pairs at 3.97 Å)", "energy_meV_per_magnetic_atom": -65}, {"order": "spins opposed in all of the Ir–Ni2 pairs at 2.86 Å, none of the Ir–Ni1 pairs at 3.06 Å, all of the Ir–Ni2 pairs at 3.56 Å and all of the Ni1–Ni2 pairs at 3.97 Å", "energy_meV_per_magnetic_atom": -63}, {"order": "spins opposed in none of the Ir–Ni2 pairs at 2.86 Å, all of the Ir–Ni1 pairs at 3.06 Å, all of the Ir–Ni2 pairs at 3.56 Å and all of the Ni1–Ni2 pairs at 3.97 Å", "energy_meV_per_magnetic_atom": -57}, {"order": "parallel spins", "energy_meV_per_magnetic_atom": 0}]}, "structure": {"cell": {"a": 5.266, "c": 13.99}, "sites": [["Tl", "3a", 0, 0, 0], ["Ni", "3a", 0, 0, 0.2132], ["Ni", "3a", 0, 0, 0.728], ["Ir", "3a", 0, 0, 0.5242], ["O", "9b", 0.0022, 0.3449, 0.7928], ["O", "9b", 0.0724, 0.7085, 0.2835]], "relaxed_in": "r²SCAN+U (U = 2.4 eV on Ni)", "starting_structure": "a calculated one from the Alexandria database"}, "ground_state": {"method": "r²SCAN+U", "program": "The DFT code, and the DFT code for spin–orbit coupling, in r²SCAN's locally collinear form", "energy_above_hull_meV_per_atom": 84}, "notes_on_the_results": {"notes": ["By their coarse meshes of k-points, the list's energies can be several meV off.", "Spins are opposed in all of the Ir–Ni2 pairs at 2.85 Å and in all of the Ir–Ni1 pairs at 3.06 Å. The pairs that O bridges at over 140° are Ni–O–Ni at 3.96 Å (143°), all parallel.", "This is the lowest state found from 17 collinear starts. The list's distances and energies, per Ni or Ir atom, are from rougher runs with fewer k-points, on the structure relaxed from parallel spins. With the two compared states relaxed and with the full k-points, this state lies 69 meV per Ni or Ir atom below parallel spins. The list leaves out further states, from −42 up.", "The Ir ions lie on a symmetry axis and, by a rough count from the net moment, may have their d level partly filled, and no run started from a Jahn–Teller distortion that alternates from ion to ion. So r²SCAN+U could have missed a gap that needs such a distortion, or an order of the orbitals or charges.", "The electrons with a U may settle in several states, and this is the lowest that a search found in this cell.", "It is a half-metal, with its gap in the minority spin.", "The crystal comes out as a metal with its U, which suits insulators: a U favours moments, and an order of charges or orbitals that would open a gap can be missed.", "That build's U acts on slightly different orbitals, and its runs started from the ground state's moments, but not from its filling of the orbitals. Of the run with the coupling, the DFT code warned, as it usually does for a metal with a U, that a state with another order of spins, orbitals or charges may be lower and have a gap.", "With spin–orbit coupling, Ir's spin density can point many ways within each atom, and r²SCAN has no unique form for that. The run with it takes the locally collinear form, which follows the spin's direction at each point. The gap and Ir's spin can depend strongly on that choice, and on the code. The projected form, which is the DFT code's default and takes only the spin along one axis, tends to give narrower gaps, and the multicollinear form wider ones. None is known to be the most accurate.", "The integral of the spin density's size, whatever its direction, is 4.97 μB per formula unit with the coupling and 5.15 without it."]}}